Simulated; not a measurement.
{"formula": "Y2MnRh3Ge4", "space_group": "P-4m2", "property": "orbital make-up of the electronic states", "method": {"name": "r²SCAN, with Löwdin's projections of the states", "program": "our DFT code", "known_error": "In our tests on 61 crystals, our DFT code and VASP agreed within 0.05 eV on a centre and 1 point on a share nine times in ten, but another choice of orbitals often changes a share by 10 to 60% of itself, and typically moves a centre by 0.1 eV, or by 0.3 for an early metal's d and 0.7 for a metal's p."}, "notes": ["Our DFT code projects the states on free atoms' orbitals, made orthogonal by Löwdin's method, and our own script averages over energy, so counts and shares are approximate.", "A shell's centre is the mean energy of the middle 80% of its filled states, over all its element's atoms, and its marks are the means around their 10% and 90% points. Its count includes its share of the bonds, so a formally empty shell has one too.", "Energies are from the Fermi level, and states are counted down to −12 eV, or −17 for Y 4d, Ge 4s and Ge 4p. A shell may have gaps between its marks, so its centre is a mean and needn't be a level. Weight in a distant band can pull a mark far out, and the centre too.", "Densities of states are of both spins, and are converged to about 5%, except beside narrow peaks and in dips. Those at the Fermi level are averaged over about 0.1 eV, so beside a steep edge they take in its tail.", "The rest of the states lies in shells that aren't named, such as most elements' outer s, or in no orbital, as between the atoms. Most metals' empty p shells aren't projected on, so their neighbours' counts and shares take in part of that weight.", "The d shell of Y is wide enough to take in part of the neighbours' states, so its weight in the filled states and at the Fermi level can be too high.", "The remaining notes are on the crystal's structure and ground state.", "r²SCAN can give a metal moments that are too large, or that the real one lacks, and can choose the wrong order."], "values": {"filled_shells": {"Y 4d": {"electrons_per_atom": 2.0, "centre_eV": -2.5, "lower_mark_eV": -7.7, "upper_mark_eV": -0.3}, "Mn 3d": {"electrons_per_atom": 5.6, "centre_eV": -3.03, "lower_mark_eV": -4.5, "upper_mark_eV": -1.1}, "Rh 4d": {"electrons_per_atom": 8.4, "centre_eV": -2.86, "lower_mark_eV": -5.0, "upper_mark_eV": -1.1}, "Ge 4s": {"electrons_per_atom": 1.4, "centre_eV": -9.29, "lower_mark_eV": -10.9, "upper_mark_eV": -5.0}, "Ge 4p": {"electrons_per_atom": 2.9, "centre_eV": -3.48, "lower_mark_eV": -6.1, "upper_mark_eV": -0.7}}, "states_at_the_fermi_level_per_eV_per_atom": 0.5, "mean_states_per_eV_per_atom_in_ranges_from_the_fermi_level": {"−1.5 to 0 eV": 0.62, "−0.3 to 0 eV": 0.52, "0 to 0.3 eV": 0.48, "0 to 1.5 eV": 0.47}, "shares_at_the_fermi_level_percent": {"Rh 4d": 30, "Ge 4p": 28, "Y 4d": 24, "Mn 3d": 10, "Ge 4s": 2, "the rest": 6}, "states_at_the_fermi_level_per_eV_per_atom_of_its_element": {"Y 4d": 0.6, "Mn 3d": 0.47, "Rh 4d": 0.5, "Ge 4s": 0.029, "Ge 4p": 0.35}}, "structure": {"cell": {"a": 4.135, "c": 10.38}, "sites": [["Y", "2g", 0, 0.5, 0.2557], ["Mn", "1a", 0, 0, 0], ["Rh", "1b", 0.5, 0.5, 0], ["Rh", "2g", 0, 0.5, 0.6256], ["Ge", "1c", 0.5, 0.5, 0.5], ["Ge", "1d", 0, 0, 0.5], ["Ge", "2g", 0, 0.5, 0.8591]], "relaxed_in": "r²SCAN", "starting_structure": "a calculated one from the Alexandria database"}, "ground_state": {"method": "r²SCAN", "program": "our DFT code", "energy_above_hull_meV_per_atom": 72, "magnetic_order": "antiferromagnetic"}, "notes_on_the_results": {"notes": ["Within 1.5 eV of the Fermi level the density of states, per eV and atom and averaged over about 0.1 eV, is highest (0.76) at +1.45 eV. Within 1.5 eV of the Fermi level it is lowest (0.33) at +0.70 eV."]}, "run_times": {"this_property": ["Our DFT code, r²SCAN single point with density of states (20 atoms, 225 k-points, 1,296-point k-mesh for the density of states, spin-polarised): 4.4 min on 16 vCPUs (AMD EPYC)."]}}